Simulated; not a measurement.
{"formula": "AlAsO4", "space_group": "Cmmm", "property": "phonon spectrum", "method": {"name": "harmonic phonons by finite displacements in r²SCAN", "program": "The DFT code for the forces and phonopy 4.13 for the interpolation, with our own scripts for the force constants and sums", "known_error": "In our tests of r²SCAN on insulators without moments, the highest optical frequency at Γ, without any longitudinal shift, was typically 1.3% from the measured one (91 crystals) and the entropy at 298 K 1.2% (62), with nine in ten within about 6 and 4%, but one soft polar mode was 30% too low."}, "notes": ["The force constants are from frozen waves at 12 distinct wavevectors, on a superlattice that is at least 11 Å across.", "The LO–TO splitting is from Born charges and ε∞ found by perturbation theory with r²SCAN.", "The optical frequencies at Γ are without the shift of the longitudinal modes.", "The sums over the modes are given whether or not the crystal survives to each temperature, and leave out anharmonicity and thermal expansion.", "An instability between the calculated wavevectors could be missed, as could a weak one to a uniform strain.", "The Debye temperature is that of a Debye spectrum with the same mean frequency, and can lie far from the usual one, which rests on the sound waves.", "The dispersion's lines are in the reciprocal axes of the conventional cell, and run from Γ up to the wave that doubles the primitive cell. A point with * is interpolated, which is least sure for the lowest branches, and can make a real mode imaginary. At ζ = 0 the longitudinal modes have their shift for that direction.", "Wavevectors q are in the reciprocal axes of the conventional cell.", "The remaining notes are on the crystal's structure and ground state.", "The gap in r²SCAN is typically 20 to 30% too narrow, by our tests."], "caution": "The crystal's structure or ground state is in some doubt; see the notes after the results.", "structure": {"cell": {"a": 5.993, "b": 6.339, "c": 2.827}, "sites": [["Al", "2a", 0, 0, 0], ["As", "2c", 0.5, 0, 0.5], ["O", "4h", 0.2003, 0, 0.5], ["O", "4i", 0, 0.3099, 0]], "relaxed_in": "r²SCAN", "starting_structure": "a calculated one from the Alexandria database"}, "values": {"has_imaginary_modes": false, "highest_frequency_cm-1": 928, "optical_frequencies_at_gamma_cm-1": [182, 264, 337, 390, 411, 510, 511, 520, 530, 539, 668, 683, 702, 722, 855], "highest_longitudinal_frequency_at_gamma_cm-1": 928, "frequencies_at_zone_boundary_cm-1": {"q = (1, 0, 0)": [149, 164, 186, 282, 310, 311, 395, 419, 435, 520, 524, 547, 581, 667, 715, 725, 795, 865], "q = (1/2, 1/2, 0)": [156, 189, 226, 253, 260, 358, 395, 428, 469, 489, 495, 521, 601, 659, 674, 724, 863, 880], "q = (1, 0, 1/2)": [173, 271, 291, 303, 320, 346, 376, 418, 459, 560, 575, 594, 601, 635, 656, 696, 795, 834], "q = (1/2, 1/2, 1/2)": [191, 244, 267, 328, 334, 349, 356, 396, 501, 532, 547, 568, 659, 664, 705, 728, 776, 819], "q = (0, 0, 1/2)": [200, 276, 296, 335, 367, 378, 393, 406, 443, 528, 575, 596, 664, 678, 715, 716, 753, 816]}, "dispersion_cm-1": {"(ζ, 0, 0)": {"ζ = 0": [0, 0, 0, 182, 264, 337, 411, 488, 510, 511, 520, 539, 546, 668, 683, 702, 855, 928], "ζ = 1/4*": [57, 83, 153, 201, 262, 336, 413, 475, 492, 500, 512, 524, 573, 675, 675, 702, 854, 922], "ζ = 1/2": [116, 146, 242, 251, 263, 334, 417, 427, 474, 476, 511, 516, 601, 659, 691, 707, 840, 905], "ζ = 3/4*": [165, 165, 210, 276, 281, 327, 403, 418, 449, 489, 519, 549, 583, 662, 708, 717, 813, 880], "ζ = 1": [149, 164, 186, 282, 310, 311, 395, 419, 435, 520, 524, 547, 581, 667, 715, 725, 795, 865]}, "(0, ζ, 0)": {"ζ = 0": [0, 0, 0, 182, 264, 390, 410, 510, 511, 520, 530, 530, 539, 683, 702, 722, 814, 855], "ζ = 1/4*": [52, 70, 108, 202, 263, 388, 390, 494, 512, 513, 520, 540, 543, 681, 704, 723, 815, 859], "ζ = 1/2": [101, 125, 204, 247, 264, 328, 390, 466, 473, 517, 522, 543, 562, 675, 709, 724, 812, 863], "ζ = 3/4*": [136, 156, 225, 275, 290, 293, 392, 437, 443, 520, 524, 545, 576, 669, 714, 725, 802, 865], "ζ = 1": [149, 164, 186, 282, 310, 311, 395, 419, 435, 520, 524, 547, 581, 667, 715, 725, 795, 865]}, "(0, 0, ζ)": {"ζ = 0": [0, 0, 0, 182, 290, 337, 390, 411, 510, 511, 530, 539, 657, 668, 702, 722, 855, 857], "ζ = 1/8*": [76, 92, 155, 206, 334, 337, 379, 395, 503, 514, 525, 567, 656, 657, 708, 712, 841, 858], "ζ = 1/4*": [144, 180, 263, 292, 328, 361, 363, 427, 472, 481, 550, 620, 634, 656, 691, 722, 814, 847], "ζ = 3/8*": [188, 255, 292, 328, 348, 362, 397, 420, 445, 507, 567, 610, 662, 670, 672, 738, 773, 828], "ζ = 1/2": [200, 276, 296, 335, 367, 378, 393, 406, 443, 528, 575, 596, 664, 678, 715, 716, 753, 816]}}, "density_of_states": {"bin_width_cm-1": 50, "percent_of_modes": [0, 0, 1, 6, 5, 8, 8, 9, 7, 6, 8, 8, 7, 6, 8, 3, 6, 3, 0]}, "mean_frequency_cm-1": 489, "mean_frequency_by_element_cm-1": {"Al": 425, "As": 324, "O": 547}, "debye_temperature_of_the_mean_frequency_K": 939, "widest_gap_cm-1": 0, "zero_point_energy_meV_per_atom": 91.0, "vibrational_free_energy_meV_per_atom": {"50 K": 91, "100 K": 91, "200 K": 87, "298 K": 78, "600 K": 19, "1000 K": -111}, "vibrational_entropy_J_per_K_mol_atoms": {"50 K": 0.2, "100 K": 1.4, "200 K": 6.2, "298 K": 11.6, "600 K": 25.1, "1000 K": 36.8}, "isochoric_heat_capacity_J_per_K_mol_atoms": {"50 K": 0.6, "100 K": 3.6, "200 K": 10.9, "298 K": 16.0, "600 K": 22.0, "1000 K": 23.8}, "isochoric_specific_heat_at_298_K_J_per_g_K": 0.577, "mean_on_site_force_constant_N_per_m": {"Al": 331, "As": 588, "O": 316}, "rms_displacement_along_one_axis_at_298_K_Å": {"Al": 0.056, "As": 0.046, "O": 0.06}, "rms_displacement_along_one_axis_at_0_K_Å": {"Al": 0.042, "As": 0.03, "O": 0.048}, "rms_displacement_by_axis_at_298_K_Å": {"Al": {"a": 0.052, "b": 0.066, "c": 0.048}, "As": {"a": 0.043, "b": 0.053, "c": 0.042}, "O": {"a": 0.06, "b": 0.065, "c": 0.054}}}, "ground_state": {"method": "r²SCAN", "program": "dft", "energy_above_hull_meV_per_atom": 11, "magnetic_order": "none"}, "notes_on_the_results": {"notes": ["The zone's boundary is listed only where a wave doubles the cell. The softest mode there has 58% of its kinetic energy on As, 26% on O and 16% on Al, and moves the atoms mostly along a. As moves furthest.", "The spectrum has no gap wider than 6 cm⁻¹.", "The remaining notes are on the crystal's structure and ground state.", "The crystal lies 11 meV per atom above another structure of this formula, a measured one (COD 9008401) in space group P3_221."]}, "run_times": {"this_property": ["r²SCAN single point, 9 runs (6 atoms, 512 k-points): 9 to 41 s each on 4 vCPUs (Intel Xeon), summing to 2.8 min.", "r²SCAN single point, 54 runs: from 7 s (12 atoms, 256 k-points) to 38 s (24 atoms, 128 k-points) on 16 vCPUs (Intel Xeon), summing to 17 min.", "r²SCAN DFPT permittivity and Born charges with their ground state (6 atoms, 252 k-points, further k-points of its own for the field's response): 25 s on 4 vCPUs (Intel Xeon).", "phonopy, phonon spectrum and thermal properties from given force constants (6 atoms): 2 s on 4 vCPUs (Intel Xeon).", "phonopy, phonon density of states from given force constants (6 atoms): 2 s on 4 vCPUs (Intel Xeon).", "phonopy, phonon dispersion from given force constants (6 atoms): 1 s on 4 vCPUs (Intel Xeon).", "Together these used 4.7 vCPU-hours."]}}